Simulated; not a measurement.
{"formula": "Mn2TaGe", "space_group": "I4/mmm", "property": "optical response and colour of a metal", "method": {"name": "r²SCAN", "program": "dft", "known_error": "In our tests on 21 metals, its reflectance near 633 nm missed the measured one by 4 percentage points in the median, but by 19 to 28 in copper, TiN and AuAl₂, and in an earlier test by 38 in VN."}, "notes": ["The spectrum is that of independent particles, without local fields or spin–orbit coupling. The free electrons' damping isn't calculated, but taken as 0.1 eV. The transitions between bands are smeared by 0.1 eV, and their lifetimes, which would smooth peaks and dips, are left out.", "A reflectance is a flat surface's at normal incidence, and the colour is that of its mirror reflection in daylight. They and ε are means over polarisations. The film is free-standing and has that mean ε, and the sunlight is AM1.5G. The sphere is far smaller than the wavelength, and a value for a range is a mean over photon energy.", "These are the figures of the magnetic order that is given, and can change much with that order. The plasma energy and colour can be far off if the moments are false.", "The lowest plasmon is taken as the first energy at which ε₁ rises through zero with an ε₂ under 2, or under 5 if that zero is sharp. The strongest peak of energy loss can lie far higher. Over 8 eV ε₁ often grazes zero, so the plasmon can be many eV wide, and another zero could have counted. Its energy hasn't been tested against measurement.", "The remaining notes are on the crystal's structure and ground state.", "r²SCAN can give a metal moments that are too large, or that the real one lacks, and can choose the wrong order.", "r²SCAN's large moments on Mn made several metals' volumes over 5% too large in our tests."], "caution": "The crystal's structure or ground state is in some doubt; see the notes after the results.", "values": {"unscreened_plasma_energy_of_free_electrons_eV": 3.11, "least_unscreened_plasma_energy_over_polarisations_eV": 2.96, "polarisation_of_plasmon_and_onset": "along c", "lowest_plasmon_eV": 19.38, "interband_onset_eV": null, "reflectance_percent": {"450 nm": 56, "550 nm": 56, "633 nm": 59, "650 nm": 59}, "permittivity_at_633_nm": {"ε1": -0.69, "ε2": 27}, "interband_ε2": {"0.5 eV": 62, "0.75 eV": 46, "1 eV": 38, "1.25 eV": 38, "1.5 eV": 37, "2 eV": 26, "3 eV": 15, "5 eV": 10}, "plasmonic_quality_−ε1/ε2_at_633_nm": 0.03, "colour_CIELAB": {"L*": 80, "a*": 1, "b*": 1, "C*": 2}, "sunlight_absorbed_by_an_opaque_piece_percent": 41, "daylight_through_a_10_nm_film_percent": 19, "width_of_hyperbolic_range_eV": 0.0, "absorption_of_a_small_sphere_in_water_um2_per_um3": {"400 to 700 nm": 13, "700 to 1350 nm": 3.5}, "mean_interband_ε2_from_800_to_2500_nm": 43}, "structure": {"cell": {"a": 3.79, "c": 8.332}, "sites": [["Mn", "4d", 0, 0.5, 0.25], ["Ta", "2a", 0, 0, 0], ["Ge", "2b", 0, 0, 0.5]], "relaxed_in": "r²SCAN", "starting_structure": "a calculated one from the Alexandria database"}, "ground_state": {"method": "r²SCAN", "program": "dft", "energy_above_hull_meV_per_atom": 171, "magnetic_order": "antiferromagnetic", "kind_of_order_is_decided_in_this_method": false}, "notes_on_the_results": {"notes": ["The free electrons' plasma energy is 3.11 eV (3.0 across c and 3.4 along c). The plasmon is given for light polarised along c, where the crystal conducts best. That polarisation's ε₁ first rises through zero at 0.41 eV, but with an ε₂ of 101 that is too damped to count as a plasmon. The lowest zero that is sharp, or has little loss, is the plasmon at 19.38 eV.", "For light polarised along c, the ε₂ of the transitions between bands is already over 1 at 0.3 eV, the lowest energy that is looked at, so no onset is given. A clear window, in which it stays under 1 just above the plasmon, is looked for only where the plasmon lies under 5 eV.", "At 633 nm, by axis, ε is 0.97 + 28i across c and −4.0 + 24i along c.", "The absorption of a small sphere of it in water has no strong, clear peak between 0.5 and 5 eV, but rises to 47 μm² per μm³ by 5 eV. The sphere's plasmon needs ε₁ near −3.5 and a small ε₂.", "From 4.74 eV to 5.77 eV, ε₁ is negative for one polarisation and positive for another, and that is the widest of several such stretches. But to count as hyperbolic it has to be larger in size than ε₂ in both, and no such range is 0.05 eV wide. Within that stretch it comes nearest at 4.81 eV, where ε is 1.1 + 11i across c and −1.2 + 12i along c.", "The remaining notes are on the crystal's structure and ground state.", "The crystal's relaxation began in space group Fm-3m with 4 atoms in the primitive cell, and didn't keep that symmetry.", "The magnetic order is undecided, since the lowest states are too close to rank with confidence.", "Against the structure on which the magnetic orders were first compared, the lowest one's relaxation strains the crystal by up to 24.8%."]}, "run_times": {"this_property": ["r²SCAN single point with independent-particle optics (8 atoms, 726 k-points, 363-point k-mesh for the optics, 125 bands, k·p interpolation between the k-points, spin-polarised): 2.5 min on 4 vCPUs (AMD EPYC)."]}}